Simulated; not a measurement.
{"material": "In on AlGaN₂(000-1)", "family": "contacts to nitride semiconductors", "design": {"semiconductor": "AlGaN2", "face": "(000-1)", "contact": "In"}, "name": "In on AlGaN₂(000-1)", "semiconductor": "AlGaN2", "semiconductor_face": "(000-1)", "contact": "In", "contact_structure": "body-centred tetragonal", "contact_space_group": "I4/mmm", "spin": "none, so any magnetic order is left out", "terminating_element": null, "segregated_element": null, "method": "Periodic cells of alternating semiconductor and contact, each with two interfaces and its own orientation of the contact, which takes the strain. The learned potential PET-MAD chose each cell's endings and arrangement. Our DFT code then relaxed all but the semiconductor's middle in r²SCAN (PAW, 480 eV). A barrier joins r²SCAN's Fermi level to the bulk's HSE06 band edges through the electrostatic potential in that middle, with spin–orbit coupling in the valence edge. It is the named face's, and the interface energy is the mean of that face's and the opposite one's. The interface energy is against the bulk semiconductor and the strained contact, whose strain energy is the learned potential's, at the chemical potentials given, which are in the middle of any range that is left free, and against the pure element for any added atoms. That with no reservoir has each cell at the potentials that favour it least, of those that the two crystals allow with the difference between the two mixed elements held as given. A relaxation has settled once its forces are under 0.12 eV/Å and the next step promises under 0.03 eV, or once they are under 0.35 eV/Å and two steps have gained under 0.03 eV.", "check_against_measurements": {"summary": "This method failed its comparison with measurements on such contacts. Against published electron barriers of 13 contacts on GaN and AlN, it was 1.16 eV off (root mean square), though studies of n-type and p-type layers differ by more than that among themselves. Within one study, the difference between two contacts was 1.00 eV off, which is worse than the 0.42 eV of predicting none. AlGaN₂, BN, most compounds and interface energies are unchecked. That comparison came before the search was made to favour stoichiometric faces, and a rerun of most of its cases was still worse than predicting none. The calculated gaps of GaN and AlN are 3.15 and 5.61 eV, against a measured 3.43 (Liu et al., MRS Proceedings) and 6.02 (Physical Review B 82, 075208, 2010). So these values are this method's, and aren't known to be a real contact's.", "properties": {}}, "notes": ["across this face the ordered alloy is a stack of pure planes, and each face is tried with only three of its four endings, so which parent compound's layer the contact meets, and a surplus of up to a plane, needn't be a preference", "on this polar face the barrier is rough, as the potential's slope in the semiconductor's middle is followed in a straight line to the face", "every interface is clean and at 0 K; the search lets the outer 3 to 4 Å of each crystal mix, which for a reactive metal can take up most or all of the contact, as that may be only 11 Å thick", "the search is short and can miss the lowest arrangement, and the barriers have no image lowering or band bending", "the k-mesh is shifted to leave out the zone's centre, so states at a band's very edge aren't sampled; a negative barrier means that the Fermi level lies in the band, and its size is rough", "VASP supplied the band edges' small steps from the k-mesh to the true extrema, and the spin–orbit shift", "the two mixed elements' chemical potentials differ as the energies of formation of AlN and GaN do, or as nearly as the contact allows", "in choosing the cells, any more or less N than a stoichiometric face has was priced at whichever end of the semiconductor's range of chemical potentials favours it least", "AlGaN₂ is an ordered crystal, which stands for the alloy with equal parts", "the search could add or remove outer atoms, so the element that meets the contact needn't be the one that usually ends this face"], "caution": "Some of these results are doubtful; see the notes after them.", "electron_barrier_eV": 2.54, "hole_barrier_eV": 1.65, "hse06_band_gap_eV": 4.18, "interface_energy_J_per_m2": 1.46, "interface_energy_with_no_reservoir_J_per_m2": 1.5, "values_are": "means over the cells", "cells_without_a_result": 0, "barrier_standard_error_eV": 0.14, "barrier_standard_error_is": "from the 0.27 eV by which such a contact's cells usually scatter", "chemical_potentials_against_the_elements_eV": {"Al": -2.6, "Ga": -0.65, "N": -0.65, "In": 0.0}, "cells": [{"contact_face": "(101)", "contact_strains_percent": [5.5, -4.0], "area_angstrom2": 68.5, "formula": "Al32Ga32In44N66", "electron_barrier_eV": 2.47, "hole_barrier_eV": 1.72, "interface_energy_J_per_m2": 1.16, "rough_electron_barrier_at_the_opposite_face_eV": 1.55, "k_mesh": [4, 4, 1], "largest_force_eV_per_angstrom": 0.096, "relaxation_settled": true, "thickest_mixed_layer_angstrom": 0.0, "contact_atoms": 44, "contact_atoms_over_3.6_angstrom_from_the_semiconductors": 29, "structure_from_the_learned_potential": {"lattice_angstrom": [[-3.145, 5.448, 0.0], [-7.864, -8.172, 0.0], [3.293, 1.379, 37.45]], "species": ["In", "In", "In", "In", "In", "In", "In", "In", "In", "In", "In", "In", "In", "In", "N", "N", "Ga", "Ga", "N", "N", "N", "N", "N", "N", "N", "N", "Ga", "Ga", "Ga", "Ga", "Ga", "Ga", "Al", "Al", "Al", "Al", "Al", "Al", "Al", "Al", "N", "N", "N", "N", "N", "N", "N", "N", "Ga", "Ga", "Ga", "Ga", "Ga", "Ga", "Ga", "Ga", "N", "N", "N", "N", "N", "N", "N", "N", "Al", "Al", "Al", "Al", "Al", "Al", "Al", "Al", "N", "N", "N", "N", "N", "N", "N", "N", "Ga", "Ga", "Ga", "Ga", "Ga", "Ga", "Ga", "Ga", "N", "N", "N", "N", "N", "N", "N", "N", "Al", "Al", "Al", "Al", "Al", "Al", "Al", "Al", "N", "N", "N", "N", "N", "N", "N", "N", "Ga", "Ga", "Ga", "Ga", "Ga", "Ga", "Ga", "Ga", "N", "N", "N", "N", "N", "N", "N", "N", "Al", "Al", "Al", "Al", "Al", "Al", "Al", "Al", "N", "N", "N", "N", "N", "N", "N", "N", "In", "In", "In", "In", "In", "In", "In", "In", "In", "In", "In", "In", "In", "In", "In", "In", "In", "In", "In", "In", "In", "In", "In", "In", "In", "In", "In", "In", "In", "In"], "cartesian_positions_angstrom": [[-3.629, -1.485, -13.619], [-6.397, 0.536, -13.33], [-8.368, -8.224, -13.493], [-6.161, -3.182, -13.332], [-8.911, -1.193, -13.254], [-3.734, 1.998, -13.229], [-8.786, -4.858, -13.302], [-7.776, -0.172, -10.526], [-5.278, 1.678, -10.534], [-2.454, -0.328, -11.153], [-10.285, -5.203, -10.535], [-10.305, -2.053, -10.54], [-5.324, -1.918, -10.624], [-7.354, -4.106, -10.607], [-3.245, -1.937, -9.955], [-1.404, 1.076, -9.927], [-3.15, -1.814, -8.021], [-1.561, 0.913, -8.01], [-6.296, -5.451, -7.262], [-6.274, -0.006, -7.263], [-7.864, -2.714, -7.27], [-3.138, 0.001, -7.335], [-0.012, -0.001, -7.278], [-4.731, 2.741, -7.291], [-4.712, -2.74, -7.306], [-1.558, 2.717, -7.273], [-4.711, 0.916, -7.955], [-6.297, -1.817, -7.899], [-9.434, -1.82, -7.911], [-4.713, -4.567, -7.915], [-3.14, 3.63, -7.895], [-7.86, -4.536, -7.911], [-7.864, -2.723, -5.357], [-6.28, 0.0, -5.36], [-4.723, 2.728, -5.381], [-6.29, -5.448, -5.357], [-4.709, -2.726, -5.382], [-3.141, -0.0, -5.407], [-9.435, -5.455, -5.367], [-0.008, -0.001, -5.37], [-9.44, -1.818, -4.818], [-4.715, -4.541, -4.821], [-3.148, -1.812, -4.828], [-7.864, -4.54, -4.816], [-6.286, -1.822, -4.823], [-4.711, 0.91, -4.826], [-3.146, 3.629, -4.823], [-1.576, 0.904, -4.821], [-9.436, -1.816, -2.846], [-4.718, -4.54, -2.846], [-3.145, -1.816, -2.846], [-7.864, -4.54, -2.846], [-6.291, -1.816, -2.846], [-4.718, 0.908, -2.846], [-3.145, 3.632, -2.846], [-1.573, 0.908, -2.846], [-7.864, -2.724, -2.178], [-6.291, 0.0, -2.178], [-4.718, 2.724, -2.178], [-6.291, -5.448, -2.178], [-4.718, -2.724, -2.178], [-3.145, 0.0, -2.178], [-9.436, -5.448, -2.178], [0.0, 0.0, -2.178], [-7.864, -2.724, -0.286], [-6.291, 0.0, -0.286], [-4.718, 2.724, -0.286], [-6.291, -5.448, -0.286], [-4.718, -2.724, -0.286], [-3.145, 0.0, -0.286], [-9.436, -5.448, -0.286], [0.0, 0.0, -0.286], [-9.436, -1.816, 0.286], [-4.718, -4.54, 0.286], [-3.145, -1.816, 0.286], [-7.864, -4.54, 0.286], [-6.291, -1.816, 0.286], [-4.718, 0.908, 0.286], [-3.145, 3.632, 0.286], [-1.573, 0.908, 0.286], [-9.436, -1.816, 2.252], [-4.718, -4.54, 2.252], [-3.145, -1.816, 2.252], [-7.864, -4.54, 2.252], [-6.291, -1.816, 2.252], [-4.718, 0.908, 2.252], [-3.145, 3.632, 2.252], [-1.573, 0.908, 2.252], [-7.864, -2.724, 2.919], [-6.291, 0.0, 2.919], [-4.718, 2.724, 2.919], [-6.291, -5.448, 2.919], [-4.718, -2.724, 2.919], [-3.145, 0.0, 2.919], [-9.436, -5.448, 2.919], [0.0, 0.0, 2.919], [-7.862, -2.723, 4.813], [-6.29, -0.0, 4.813], [-4.718, 2.724, 4.813], [-6.289, -5.447, 4.813], [-4.718, -2.724, 4.814], [-3.145, 0.0, 4.813], [-9.434, -5.447, 4.814], [0.002, 0.001, 4.813], [-9.435, -1.816, 5.388], [-4.718, -4.54, 5.39], [-3.146, -1.817, 5.388], [-7.862, -4.54, 5.388], [-6.29, -1.816, 5.389], [-4.719, 0.907, 5.388], [-3.145, 3.632, 5.386], [-1.573, 0.908, 5.386], [-9.436, -1.815, 7.35], [-4.718, 0.909, 7.35], [-7.864, -4.539, 7.35], [-3.145, -1.815, 7.35], [-3.145, 3.633, 7.349], [-6.291, -1.815, 7.351], [-1.572, 0.909, 7.349], [-4.718, -4.539, 7.351], [-3.146, 0.001, 8.014], [-4.718, -2.723, 8.012], [-9.437, -5.447, 8.013], [-4.718, 2.725, 8.014], [-6.29, 0.001, 8.014], [-6.292, -5.448, 8.013], [-7.864, -8.171, 8.014], [-7.864, -2.723, 8.014], [-4.719, -2.725, 9.907], [-1.571, 2.725, 9.905], [-6.287, -5.446, 9.907], [-4.718, 2.725, 9.907], [-3.145, 0.001, 9.907], [-6.292, 0.001, 9.908], [-7.862, -2.722, 9.908], [0.002, 0.002, 9.907], [-1.573, 0.909, 10.465], [-4.718, -4.539, 10.469], [-3.145, 3.633, 10.464], [-6.291, -1.815, 10.471], [-3.147, -1.816, 10.466], [-7.862, -4.539, 10.467], [-9.435, -1.814, 10.471], [-4.719, 0.908, 10.471], [-4.717, 0.909, 12.697], [-9.433, -1.813, 12.702], [-7.858, -4.538, 12.69], [-3.144, -1.816, 12.692], [-1.569, 0.909, 12.694], [-6.288, -1.815, 12.702], [-4.716, -4.538, 12.707], [-3.142, 3.632, 12.689], [-4.729, 0.93, 15.735], [-9.455, -1.801, 15.786], [-7.865, -4.528, 15.763], [-3.156, -1.808, 15.782], [-6.304, -1.794, 15.858], [-1.597, 0.923, 15.827], [-3.155, 3.66, 15.781], [-4.728, -4.53, 15.98], [-7.101, -0.497, 18.762], [-6.874, -3.926, 18.725], [-9.763, -2.074, 18.814], [-1.74, 2.696, 18.55], [-1.49, -0.837, 18.588], [-4.4, 1.019, 18.751], [-4.178, -2.445, 18.714], [-6.168, -2.053, 21.452], [-6.03, -5.461, 21.39], [-8.96, -3.567, 21.482], [-0.882, 1.235, 21.21], [-3.78, 3.021, 21.244], [-3.485, -0.473, 21.408], [-6.435, 1.441, 21.423]]}, "structure_relaxed_in_r2scan": {"lattice_angstrom": [[-3.145, 5.448, 0.0], [-7.864, -8.172, 0.0], [3.233, 1.513, 37.328]], "species": ["In", "In", "In", "In", "In", "In", "In", "In", "In", "In", "In", "In", "In", "In", "N", "N", "Ga", "Ga", "N", "N", "N", "N", "N", "N", "N", "N", "Ga", "Ga", "Ga", "Ga", "Ga", "Ga", "Al", "Al", "Al", "Al", "Al", "Al", "Al", "Al", "N", "N", "N", "N", "N", "N", "N", "N", "Ga", "Ga", "Ga", "Ga", "Ga", "Ga", "Ga", "Ga", "N", "N", "N", "N", "N", "N", "N", "N", "Al", "Al", "Al", "Al", "Al", "Al", "Al", "Al", "N", "N", "N", "N", "N", "N", "N", "N", "Ga", "Ga", "Ga", "Ga", "Ga", "Ga", "Ga", "Ga", "N", "N", "N", "N", "N", "N", "N", "N", "Al", "Al", "Al", "Al", "Al", "Al", "Al", "Al", "N", "N", "N", "N", "N", "N", "N", "N", "Ga", "Ga", "Ga", "Ga", "Ga", "Ga", "Ga", "Ga", "N", "N", "N", "N", "N", "N", "N", "N", "Al", "Al", "Al", "Al", "Al", "Al", "Al", "Al", "N", "N", "N", "N", "N", "N", "N", "N", "In", "In", "In", "In", "In", "In", "In", "In", "In", "In", "In", "In", "In", "In", "In", "In", "In", "In", "In", "In", "In", "In", "In", "In", "In", "In", "In", "In", "In", "In"], "cartesian_positions_angstrom": [[-3.778, -1.424, -13.686], [-6.546, 0.62, -13.272], [-8.403, -8.373, -13.546], [-6.305, -3.114, -13.268], [-8.942, -1.251, -13.207], [-3.709, 1.862, -13.233], [-8.817, -4.875, -13.378], [-7.901, -0.047, -10.531], [-5.306, 1.668, -10.563], [-2.362, -0.416, -11.167], [-10.327, -5.258, -10.566], [-10.279, -2.006, -10.534], [-5.379, -1.854, -10.612], [-7.483, -4.05, -10.631], [-3.292, -1.942, -9.956], [-1.378, 1.048, -9.933], [-3.154, -1.812, -8.022], [-1.547, 0.912, -8.011], [-6.294, -5.45, -7.243], [-6.267, -0.011, -7.26], [-7.856, -2.705, -7.255], [-3.138, 0.011, -7.34], [0.003, -0.008, -7.281], [-4.724, 2.748, -7.293], [-4.704, -2.751, -7.296], [-1.54, 2.723, -7.284], [-4.72, 0.922, -7.979], [-6.283, -1.822, -7.938], [-9.42, -1.81, -7.932], [-4.71, -4.579, -7.932], [-3.129, 3.626, -7.928], [-7.835, -4.517, -7.93], [-7.861, -2.719, -5.357], [-6.278, -0.001, -5.365], [-4.72, 2.731, -5.389], [-6.29, -5.448, -5.354], [-4.709, -2.729, -5.386], [-3.142, 0.004, -5.417], [-9.429, -5.45, -5.38], [-0.001, -0.003, -5.379], [-9.439, -1.818, -4.806], [-4.712, -4.543, -4.809], [-3.146, -1.809, -4.823], [-7.863, -4.537, -4.805], [-6.282, -1.82, -4.81], [-4.709, 0.913, -4.82], [-3.142, 3.629, -4.817], [-1.573, 0.906, -4.82], [-9.436, -1.816, -2.846], [-4.718, -4.54, -2.846], [-3.145, -1.816, -2.846], [-7.864, -4.54, -2.846], [-6.291, -1.816, -2.846], [-4.718, 0.908, -2.846], [-3.145, 3.632, -2.846], [-1.573, 0.908, -2.846], [-7.864, -2.724, -2.178], [-6.291, 0.0, -2.178], [-4.718, 2.724, -2.178], [-6.291, -5.448, -2.178], [-4.718, -2.724, -2.178], [-3.145, 0.0, -2.178], [-9.436, -5.448, -2.178], [0.0, 0.0, -2.178], [-7.864, -2.724, -0.286], [-6.291, 0.0, -0.286], [-4.718, 2.724, -0.286], [-6.291, -5.448, -0.286], [-4.718, -2.724, -0.286], [-3.145, 0.0, -0.286], [-9.436, -5.448, -0.286], [0.0, 0.0, -0.286], [-9.436, -1.816, 0.286], [-4.718, -4.54, 0.286], [-3.145, -1.816, 0.286], [-7.864, -4.54, 0.286], [-6.291, -1.816, 0.286], [-4.718, 0.908, 0.286], [-3.145, 3.632, 0.286], [-1.573, 0.908, 0.286], [-9.436, -1.816, 2.252], [-4.718, -4.54, 2.252], [-3.145, -1.816, 2.252], [-7.864, -4.54, 2.252], [-6.291, -1.816, 2.252], [-4.718, 0.908, 2.252], [-3.145, 3.632, 2.252], [-1.573, 0.908, 2.252], [-7.864, -2.724, 2.919], [-6.291, 0.0, 2.919], [-4.718, 2.724, 2.919], [-6.291, -5.448, 2.919], [-4.718, -2.724, 2.919], [-3.145, 0.0, 2.919], [-9.436, -5.448, 2.919], [0.0, 0.0, 2.919], [-7.863, -2.724, 4.817], [-6.291, -0.001, 4.817], [-4.718, 2.724, 4.817], [-6.29, -5.449, 4.817], [-4.718, -2.725, 4.817], [-3.145, -0.0, 4.817], [-9.436, -5.448, 4.817], [0.0, -0.0, 4.817], [-9.436, -1.817, 5.39], [-4.719, -4.541, 5.389], [-3.146, -1.817, 5.388], [-7.863, -4.541, 5.389], [-6.291, -1.817, 5.39], [-4.719, 0.907, 5.388], [-3.145, 3.631, 5.388], [-1.573, 0.907, 5.388], [-9.434, -1.816, 7.356], [-4.717, 0.908, 7.354], [-7.86, -4.54, 7.356], [-3.145, -1.817, 7.354], [-3.143, 3.632, 7.354], [-6.289, -1.817, 7.358], [-1.57, 0.908, 7.354], [-4.717, -4.541, 7.356], [-3.144, 0.0, 8.011], [-4.717, -2.726, 8.015], [-9.433, -5.448, 8.014], [-4.716, 2.724, 8.011], [-6.29, -0.0, 8.015], [-6.289, -5.449, 8.02], [-7.861, -8.172, 8.014], [-7.862, -2.726, 8.018], [-4.72, -2.725, 9.915], [-1.572, 2.721, 9.912], [-6.284, -5.451, 9.92], [-4.718, 2.725, 9.908], [-3.144, -0.0, 9.908], [-6.291, -0.004, 9.916], [-7.859, -2.72, 9.918], [0.002, 0.001, 9.913], [-1.571, 0.907, 10.471], [-4.716, -4.542, 10.483], [-3.143, 3.632, 10.468], [-6.289, -1.816, 10.476], [-3.146, -1.816, 10.465], [-7.862, -4.542, 10.479], [-9.434, -1.819, 10.482], [-4.717, 0.909, 10.468], [-4.722, 0.931, 12.685], [-9.431, -1.832, 12.715], [-7.852, -4.531, 12.692], [-3.15, -1.82, 12.69], [-1.584, 0.901, 12.706], [-6.274, -1.814, 12.725], [-4.715, -4.541, 12.725], [-3.158, 3.641, 12.692], [-4.713, 0.914, 15.67], [-9.486, -1.783, 15.81], [-7.841, -4.466, 15.696], [-3.153, -1.832, 15.736], [-6.251, -1.806, 15.993], [-1.625, 0.933, 15.856], [-3.187, 3.686, 15.748], [-4.708, -4.558, 15.885], [-7.188, -0.423, 18.653], [-6.939, -3.872, 18.686], [-9.787, -2.087, 18.839], [-1.828, 2.768, 18.414], [-1.483, -0.828, 18.504], [-4.367, 0.989, 18.644], [-4.137, -2.603, 18.614], [-6.052, -2.1, 21.171], [-6.074, -5.387, 21.321], [-9.007, -3.467, 21.481], [-0.964, 1.371, 20.985], [-3.799, 2.999, 21.134], [-3.333, -0.597, 21.184], [-6.307, 1.169, 21.299]]}}, {"contact_face": "(103)", "contact_strains_percent": [-0.4, -3.0], "area_angstrom2": 68.5, "formula": "Al39Ga33In36N72", "electron_barrier_eV": 2.54, "hole_barrier_eV": 1.64, "interface_energy_J_per_m2": 1.53, "rough_electron_barrier_at_the_opposite_face_eV": 1.27, "k_mesh": [4, 4, 1], "largest_force_eV_per_angstrom": 0.099, "relaxation_settled": true, "thickest_mixed_layer_angstrom": 2.2, "contact_atoms": 36, "contact_atoms_over_3.6_angstrom_from_the_semiconductors": 18, "structure_from_the_learned_potential": {"lattice_angstrom": [[6.291, 0.0, 0.0], [0.0, 10.896, 0.0], [1.677, 1.942, 36.996]], "species": ["In", "In", "In", "In", "In", "In", "In", "In", "In", "In", "In", "Ga", "In", "Al", "N", "Al", "N", "N", "N", "N", "N", "N", "N", "Al", "Al", "Al", "Al", "Al", "Ga", "Ga", "Ga", "N", "N", "N", "Ga", "N", "N", "N", "N", "N", "Ga", "Ga", "Ga", "Ga", "Al", "Al", "Al", "Al", "Al", "Al", "Al", "Al", "N", "N", "N", "N", "N", "N", "N", "N", "Ga", "Ga", "Ga", "Ga", "Ga", "Ga", "Ga", "Ga", "N", "N", "N", "N", "N", "N", "N", "N", "Al", "Al", "Al", "Al", "Al", "Al", "Al", "Al", "N", "N", "N", "N", "N", "N", "N", "N", "Ga", "Ga", "Ga", "Ga", "Ga", "Ga", "Ga", "Ga", "N", "N", "N", "N", "N", "N", "N", "N", "Al", "Al", "Al", "Al", "Al", "Al", "Al", "Al", "N", "N", "N", "N", "N", "N", "N", "N", "Ga", "Ga", "Ga", "Ga", "Ga", "Ga", "Ga", "Ga", "N", "N", "N", "N", "N", "N", "N", "N", "Al", "Al", "Al", "Al", "Al", "Al", "Al", "Al", "N", "N", "N", "N", "N", "N", "N", "N", "In", "In", "In", "In", "In", "In", "In", "In", "In", "In", "In", "In", "In", "In", "In", "In", "In", "In", "In", "In", "In", "In", "In", "In"], "cartesian_positions_angstrom": [[8.111, 9.84, -16.04], [6.265, 3.099, -15.625], [4.798, 9.63, -16.066], [3.044, 3.401, -15.655], [6.322, 0.259, -13.886], [3.086, -0.02, -13.295], [6.329, 5.267, -13.254], [7.856, 8.178, -13.261], [4.789, 8.209, -13.272], [4.548, 2.623, -13.15], [3.16, 5.47, -13.273], [7.863, 2.684, -13.152], [0.002, 10.876, -10.989], [3.148, 0.004, -10.4], [3.15, 9.067, -9.906], [4.715, 8.143, -10.421], [6.297, 3.636, -9.907], [3.138, 3.663, -9.902], [1.581, 6.337, -9.908], [4.652, 0.953, -9.902], [1.645, 0.97, -9.919], [6.293, 8.957, -9.903], [4.714, 6.336, -9.906], [1.588, 2.748, -10.471], [1.585, 8.145, -10.416], [4.704, 2.743, -10.388], [3.147, 5.45, -10.432], [0.002, 5.446, -10.422], [4.731, 0.896, -7.937], [1.563, 0.904, -7.952], [6.29, 9.09, -7.942], [1.568, 8.174, -7.284], [1.573, 2.715, -7.283], [4.719, 2.718, -7.291], [4.717, 6.357, -7.892], [-0.001, 5.448, -7.283], [3.146, 5.448, -7.277], [3.144, 0.003, -7.294], [6.295, -0.004, -7.29], [4.722, 8.173, -7.285], [3.14, 3.629, -7.897], [1.574, 6.358, -7.891], [6.297, 3.626, -7.898], [3.146, 9.08, -7.89], [6.294, 5.444, -5.364], [1.572, 8.176, -5.37], [0.004, 0.001, -5.379], [1.573, 2.717, -5.372], [3.148, 5.447, -5.364], [4.722, 8.176, -5.37], [3.146, 10.898, -5.38], [4.72, 2.718, -5.374], [4.721, 6.356, -4.822], [0.0, 9.081, -4.82], [4.719, 0.904, -4.823], [-0.001, 3.628, -4.822], [1.573, 6.356, -4.82], [3.145, 9.079, -4.824], [1.575, 0.905, -4.82], [3.145, 3.628, -4.825], [4.718, 6.356, -2.846], [0.0, 9.08, -2.846], [4.718, 0.908, -2.846], [0.0, 3.632, -2.846], [1.573, 6.356, -2.846], [3.145, 9.08, -2.846], [1.573, 0.908, -2.846], [3.145, 3.632, -2.846], [6.291, 5.448, -2.178], [1.573, 8.172, -2.178], [0.0, 0.0, -2.178], [1.573, 2.724, -2.178], [3.145, 5.448, -2.178], [4.718, 8.172, -2.178], [3.145, 10.896, -2.178], [4.718, 2.724, -2.178], [6.291, 5.448, -0.286], [1.573, 8.172, -0.286], [0.0, 0.0, -0.286], [1.573, 2.724, -0.286], [3.145, 5.448, -0.286], [4.718, 8.172, -0.286], [3.145, 10.896, -0.286], [4.718, 2.724, -0.286], [4.718, 6.356, 0.286], [0.0, 9.08, 0.286], [4.718, 0.908, 0.286], [0.0, 3.632, 0.286], [1.573, 6.356, 0.286], [3.145, 9.08, 0.286], [1.573, 0.908, 0.286], [3.145, 3.632, 0.286], [4.718, 6.356, 2.252], [0.0, 9.08, 2.252], [4.718, 0.908, 2.252], [0.0, 3.632, 2.252], [1.573, 6.356, 2.252], [3.145, 9.08, 2.252], [1.573, 0.908, 2.252], [3.145, 3.632, 2.252], [6.291, 5.448, 2.919], [1.573, 8.172, 2.919], [0.0, 0.0, 2.919], [1.573, 2.724, 2.919], [3.145, 5.448, 2.919], [4.718, 8.172, 2.919], [3.145, 10.896, 2.919], [4.718, 2.724, 2.919], [6.292, 5.448, 4.812], [1.573, 8.172, 4.813], [0.001, 0.002, 4.813], [1.574, 2.726, 4.813], [3.146, 5.448, 4.813], [4.718, 8.172, 4.813], [3.146, 10.898, 4.813], [4.718, 2.726, 4.813], [4.718, 6.355, 5.387], [-0.0, 9.08, 5.385], [4.718, 0.91, 5.387], [-0.0, 3.632, 5.388], [1.572, 6.355, 5.388], [3.145, 9.08, 5.385], [1.572, 0.91, 5.388], [3.145, 3.632, 5.39], [-0.0, 3.634, 7.35], [3.145, 3.633, 7.352], [4.718, 0.91, 7.349], [1.571, 0.91, 7.352], [1.572, 6.356, 7.348], [4.718, 6.358, 7.349], [3.145, 9.083, 7.347], [-0.002, 9.084, 7.346], [4.719, 2.725, 8.015], [1.57, 2.726, 8.013], [-0.002, 5.449, 8.017], [3.145, 5.451, 8.012], [3.145, 10.898, 8.014], [-0.003, 0.001, 8.016], [1.57, 8.174, 8.009], [4.717, 8.175, 8.012], [4.716, 2.727, 9.908], [1.575, 2.727, 9.908], [-0.002, 5.45, 9.912], [3.149, 5.446, 9.905], [3.142, 10.905, 9.908], [0.0, 10.905, 9.91], [1.57, 8.17, 9.895], [4.718, 8.17, 9.902], [6.289, 3.633, 10.486], [3.146, 3.632, 10.465], [4.714, 0.908, 10.478], [1.572, 0.914, 10.469], [1.574, 6.356, 10.471], [4.716, 6.358, 10.472], [3.143, 9.084, 10.455], [-0.004, 9.085, 10.465], [0.012, 3.632, 12.719], [3.145, 3.638, 12.708], [4.717, 1.005, 12.708], [1.572, 0.932, 12.715], [1.583, 6.322, 12.698], [4.723, 6.342, 12.716], [3.071, 9.015, 12.662], [0.041, 9.036, 12.68], [-0.022, 3.813, 15.724], [1.404, 9.387, 15.693], [3.319, 3.963, 16.449], [4.57, 9.892, 15.084], [4.875, 1.174, 16.998], [1.722, 1.391, 16.476], [1.628, 6.403, 15.753], [4.764, 6.933, 15.889], [0.086, 6.265, 18.62], [1.872, -0.803, 18.717], [3.166, 6.392, 18.71], [5.037, -1.63, 18.52], [0.224, 8.277, 21.144], [1.818, 2.932, 19.194], [3.307, 8.484, 21.13], [5.02, 3.211, 19.234]]}, "structure_relaxed_in_r2scan": {"lattice_angstrom": [[6.291, 0.0, 0.0], [0.0, 10.896, 0.0], [1.481, 1.485, 36.663]], "species": ["In", "In", "In", "In", "In", "In", "In", "In", "In", "In", "In", "Ga", "In", "Al", "N", "Al", "N", "N", "N", "N", "N", "N", "N", "Al", "Al", "Al", "Al", "Al", "Ga", "Ga", "Ga", "N", "N", "N", "Ga", "N", "N", "N", "N", "N", "Ga", "Ga", "Ga", "Ga", "Al", "Al", "Al", "Al", "Al", "Al", "Al", "Al", "N", "N", "N", "N", "N", "N", "N", "N", "Ga", "Ga", "Ga", "Ga", "Ga", "Ga", "Ga", "Ga", "N", "N", "N", "N", "N", "N", "N", "N", "Al", "Al", "Al", "Al", "Al", "Al", "Al", "Al", "N", "N", "N", "N", "N", "N", "N", "N", "Ga", "Ga", "Ga", "Ga", "Ga", "Ga", "Ga", "Ga", "N", "N", "N", "N", "N", "N", "N", "N", "Al", "Al", "Al", "Al", "Al", "Al", "Al", "Al", "N", "N", "N", "N", "N", "N", "N", "N", "Ga", "Ga", "Ga", "Ga", "Ga", "Ga", "Ga", "Ga", "N", "N", "N", "N", "N", "N", "N", "N", "Al", "Al", "Al", "Al", "Al", "Al", "Al", "Al", "N", "N", "N", "N", "N", "N", "N", "N", "In", "In", "In", "In", "In", "In", "In", "In", "In", "In", "In", "In", "In", "In", "In", "In", "In", "In", "In", "In", "In", "In", "In", "In"], "cartesian_positions_angstrom": [[8.129, 10.345, -16.03], [6.241, 3.018, -15.667], [4.738, 9.714, -16.067], [2.966, 3.521, -15.471], [6.236, 0.073, -13.758], [3.071, 0.04, -13.323], [6.374, 5.376, -13.276], [7.89, 8.246, -13.232], [4.791, 8.224, -13.246], [4.631, 2.645, -13.181], [3.157, 5.511, -13.195], [7.778, 2.672, -13.134], [-0.002, 10.861, -10.938], [3.135, -0.002, -10.442], [3.15, 9.068, -9.905], [4.715, 8.132, -10.48], [6.286, 3.639, -9.913], [3.133, 3.66, -9.899], [1.58, 6.33, -9.891], [4.631, 0.961, -9.904], [1.646, 0.974, -9.909], [6.296, 8.933, -9.885], [4.708, 6.332, -9.888], [1.58, 2.748, -10.501], [1.586, 8.131, -10.477], [4.692, 2.746, -10.444], [3.146, 5.448, -10.463], [-0.003, 5.456, -10.452], [4.72, 0.896, -7.958], [1.564, 0.903, -7.963], [6.292, 9.075, -7.954], [1.574, 8.167, -7.273], [1.567, 2.718, -7.278], [4.716, 2.718, -7.286], [4.716, 6.354, -7.916], [-0.001, 5.442, -7.275], [3.144, 5.442, -7.269], [3.14, -0.003, -7.284], [6.29, -0.007, -7.293], [4.719, 8.168, -7.272], [3.138, 3.626, -7.926], [1.573, 6.353, -7.918], [6.29, 3.626, -7.931], [3.147, 9.075, -7.926], [6.29, 5.444, -5.375], [1.572, 8.172, -5.377], [-0.001, -0.003, -5.391], [1.57, 2.718, -5.38], [3.144, 5.444, -5.373], [4.718, 8.172, -5.376], [3.143, 10.895, -5.386], [4.717, 2.719, -5.384], [4.718, 6.355, -4.811], [0.0, 9.08, -4.812], [4.718, 0.905, -4.816], [-0.002, 3.629, -4.813], [1.572, 6.355, -4.81], [3.145, 9.08, -4.811], [1.571, 0.905, -4.814], [3.144, 3.628, -4.813], [4.718, 6.356, -2.846], [0.0, 9.08, -2.846], [4.718, 0.908, -2.846], [0.0, 3.632, -2.846], [1.573, 6.356, -2.846], [3.145, 9.08, -2.846], [1.573, 0.908, -2.846], [3.145, 3.632, -2.846], [6.291, 5.448, -2.178], [1.573, 8.172, -2.178], [0.0, 0.0, -2.178], [1.573, 2.724, -2.178], [3.145, 5.448, -2.178], [4.718, 8.172, -2.178], [3.145, 10.896, -2.178], [4.718, 2.724, -2.178], [6.291, 5.448, -0.286], [1.573, 8.172, -0.286], [0.0, 0.0, -0.286], [1.573, 2.724, -0.286], [3.145, 5.448, -0.286], [4.718, 8.172, -0.286], [3.145, 10.896, -0.286], [4.718, 2.724, -0.286], [4.718, 6.356, 0.286], [0.0, 9.08, 0.286], [4.718, 0.908, 0.286], [0.0, 3.632, 0.286], [1.573, 6.356, 0.286], [3.145, 9.08, 0.286], [1.573, 0.908, 0.286], [3.145, 3.632, 0.286], [4.718, 6.356, 2.252], [0.0, 9.08, 2.252], [4.718, 0.908, 2.252], [0.0, 3.632, 2.252], [1.573, 6.356, 2.252], [3.145, 9.08, 2.252], [1.573, 0.908, 2.252], [3.145, 3.632, 2.252], [6.291, 5.448, 2.919], [1.573, 8.172, 2.919], [0.0, 0.0, 2.919], [1.573, 2.724, 2.919], [3.145, 5.448, 2.919], [4.718, 8.172, 2.919], [3.145, 10.896, 2.919], [4.718, 2.724, 2.919], [6.295, 5.456, 4.82], [1.577, 8.181, 4.819], [0.005, 0.01, 4.82], [1.577, 2.733, 4.821], [3.15, 5.456, 4.82], [4.723, 8.181, 4.819], [3.15, 10.906, 4.82], [4.722, 2.733, 4.821], [4.723, 6.366, 5.383], [0.005, 9.091, 5.383], [4.723, 0.919, 5.385], [0.005, 3.642, 5.386], [1.578, 6.366, 5.382], [3.15, 9.092, 5.382], [1.578, 0.919, 5.386], [3.15, 3.642, 5.386], [0.01, 3.648, 7.359], [3.155, 3.648, 7.36], [4.728, 0.928, 7.357], [1.582, 0.929, 7.358], [1.583, 6.369, 7.351], [4.728, 6.371, 7.353], [3.156, 9.101, 7.351], [0.009, 9.101, 7.352], [4.728, 2.742, 8.012], [1.582, 2.744, 8.012], [0.01, 5.466, 8.005], [3.155, 5.466, 8.004], [3.155, 10.916, 8.008], [0.01, 0.02, 8.007], [1.584, 8.189, 7.995], [4.728, 8.19, 7.998], [4.726, 2.753, 9.921], [1.59, 2.753, 9.923], [0.011, 5.472, 9.911], [3.162, 5.466, 9.912], [3.157, 10.932, 9.914], [0.015, 10.933, 9.913], [1.588, 8.188, 9.891], [4.732, 8.189, 9.898], [6.303, 3.661, 10.468], [3.16, 3.66, 10.471], [4.732, 0.934, 10.475], [1.586, 0.94, 10.469], [1.588, 6.38, 10.459], [4.732, 6.382, 10.456], [3.16, 9.107, 10.442], [0.015, 9.106, 10.437], [0.037, 3.662, 12.699], [3.144, 3.685, 12.747], [4.728, 1.023, 12.716], [1.599, 0.946, 12.729], [1.584, 6.348, 12.7], [4.721, 6.385, 12.705], [3.144, 9.082, 12.645], [0.098, 9.06, 12.632], [-0.189, 3.919, 15.683], [1.729, 9.224, 15.386], [3.134, 3.777, 16.203], [4.89, 9.831, 15.007], [4.432, 0.884, 17.17], [1.311, 1.243, 15.874], [1.676, 6.356, 15.814], [4.811, 6.889, 15.889], [0.125, 5.858, 18.443], [2.039, -0.775, 18.478], [3.21, 6.185, 18.503], [5.257, -1.955, 18.407], [0.025, 7.738, 20.992], [1.411, 2.515, 18.693], [3.127, 8.193, 20.867], [4.677, 3.251, 18.901]]}}, {"contact_face": "(103)", "contact_strains_percent": [-0.4, -3.0], "area_angstrom2": 68.5, "formula": "Al40Ga32In36N72", "electron_barrier_eV": 2.58, "hole_barrier_eV": 1.61, "interface_energy_J_per_m2": 1.53, "rough_electron_barrier_at_the_opposite_face_eV": 0.78, "k_mesh": [4, 4, 1], "largest_force_eV_per_angstrom": 0.069, "relaxation_settled": true, "thickest_mixed_layer_angstrom": 0.0, "contact_atoms": 36, "contact_atoms_over_3.6_angstrom_from_the_semiconductors": 20, "structure_from_the_learned_potential": {"lattice_angstrom": [[6.291, 0.0, 0.0], [0.0, 10.896, 0.0], [0.82, -4.162, 37.086]], "species": ["In", "In", "In", "In", "In", "In", "In", "In", "In", "In", "In", "In", "Al", "Al", "Al", "Al", "N", "N", "N", "N", "N", "N", "N", "N", "Al", "Al", "Al", "Al", "Ga", "Ga", "N", "Ga", "Ga", "N", "N", "N", "N", "N", "N", "N", "Ga", "Ga", "Ga", "Ga", "Al", "Al", "Al", "Al", "Al", "Al", "Al", "Al", "N", "N", "N", "N", "N", "N", "N", "N", "Ga", "Ga", "Ga", "Ga", "Ga", "Ga", "Ga", "Ga", "N", "N", "N", "N", "N", "N", "N", "N", "Al", "Al", "Al", "Al", "Al", "Al", "Al", "Al", "N", "N", "N", "N", "N", "N", "N", "N", "Ga", "Ga", "Ga", "Ga", "Ga", "Ga", "Ga", "Ga", "N", "N", "N", "N", "N", "N", "N", "N", "Al", "Al", "Al", "Al", "Al", "Al", "Al", "Al", "N", "N", "N", "N", "N", "N", "N", "N", "Ga", "Ga", "Ga", "Ga", "Ga", "Ga", "Ga", "Ga", "N", "N", "N", "N", "N", "N", "N", "N", "Al", "Al", "Al", "Al", "Al", "Al", "Al", "Al", "N", "N", "N", "N", "N", "N", "N", "N", "In", "In", "In", "In", "In", "In", "In", "In", "In", "In", "In", "In", "In", "In", "In", "In", "In", "In", "In", "In", "In", "In", "In", "In"], "cartesian_positions_angstrom": [[2.6, 2.569, -17.677], [5.742, 2.262, -16.683], [2.263, 7.899, -16.366], [5.355, 7.466, -16.919], [5.291, 7.719, -13.822], [2.169, 7.734, -13.323], [2.314, 2.235, -13.2], [5.417, 2.256, -13.412], [3.832, 10.32, -13.099], [0.647, 10.362, -13.122], [0.883, 4.982, -13.1], [4.06, 5.018, -13.037], [3.148, 5.43, -10.426], [0.014, 5.413, -10.447], [3.168, 0.017, -10.432], [6.312, -0.006, -10.44], [3.154, 9.089, -9.89], [6.318, 9.054, -9.916], [3.165, 3.616, -9.895], [0.008, 3.598, -9.91], [4.746, 6.352, -9.902], [1.566, 6.36, -9.915], [1.586, 0.9, -9.892], [4.75, 0.917, -9.91], [1.61, 8.164, -10.469], [4.722, 8.177, -10.372], [4.723, 2.727, -10.469], [1.599, 2.716, -10.463], [4.721, 6.354, -7.886], [1.576, 6.366, -7.901], [1.58, 8.177, -7.262], [1.582, 0.912, -7.9], [4.724, 0.915, -7.909], [4.712, 8.172, -7.297], [4.721, 2.724, -7.278], [1.572, 2.725, -7.278], [6.296, 5.436, -7.293], [3.143, 5.436, -7.297], [3.155, 10.91, -7.273], [0.004, 10.894, -7.303], [3.138, 9.094, -7.884], [6.291, 9.082, -7.89], [3.149, 3.62, -7.905], [6.288, 3.618, -7.909], [6.298, 5.449, -5.367], [1.558, 8.174, -5.366], [-0.002, 0.015, -5.38], [1.57, 2.73, -5.359], [3.148, 5.452, -5.374], [4.713, 8.171, -5.384], [3.14, 10.895, -5.361], [4.717, 2.723, -5.361], [4.72, 6.356, -4.834], [-0.013, 9.1, -4.828], [4.711, 0.904, -4.827], [-0.006, 3.636, -4.824], [1.578, 6.364, -4.829], [3.132, 9.074, -4.822], [1.569, 0.91, -4.825], [3.144, 3.639, -4.826], [4.718, 6.356, -2.846], [0.0, 9.08, -2.846], [4.718, 0.908, -2.846], [0.0, 3.632, -2.846], [1.573, 6.356, -2.846], [3.145, 9.08, -2.846], [1.573, 0.908, -2.846], [3.145, 3.632, -2.846], [6.291, 5.448, -2.178], [1.573, 8.172, -2.178], [0.0, 0.0, -2.178], [1.573, 2.724, -2.178], [3.145, 5.448, -2.178], [4.718, 8.172, -2.178], [3.145, 10.896, -2.178], [4.718, 2.724, -2.178], [6.291, 5.448, -0.286], [1.573, 8.172, -0.286], [0.0, 0.0, -0.286], [1.573, 2.724, -0.286], [3.145, 5.448, -0.286], [4.718, 8.172, -0.286], [3.145, 10.896, -0.286], [4.718, 2.724, -0.286], [4.718, 6.356, 0.286], [0.0, 9.08, 0.286], [4.718, 0.908, 0.286], [0.0, 3.632, 0.286], [1.573, 6.356, 0.286], [3.145, 9.08, 0.286], [1.573, 0.908, 0.286], [3.145, 3.632, 0.286], [4.718, 6.356, 2.252], [0.0, 9.08, 2.252], [4.718, 0.908, 2.252], [0.0, 3.632, 2.252], [1.573, 6.356, 2.252], [3.145, 9.08, 2.252], [1.573, 0.908, 2.252], [3.145, 3.632, 2.252], [6.291, 5.448, 2.919], [1.573, 8.172, 2.919], [0.0, 0.0, 2.919], [1.573, 2.724, 2.919], [3.145, 5.448, 2.919], [4.718, 8.172, 2.919], [3.145, 10.896, 2.919], [4.718, 2.724, 2.919], [6.292, 5.447, 4.814], [1.574, 8.171, 4.813], [0.001, 0.002, 4.813], [1.574, 2.726, 4.814], [3.146, 5.447, 4.814], [4.719, 8.171, 4.813], [3.146, 10.898, 4.813], [4.719, 2.727, 4.814], [4.718, 6.354, 5.391], [0.0, 9.08, 5.384], [4.718, 0.91, 5.387], [0.0, 3.633, 5.396], [1.573, 6.354, 5.391], [3.145, 9.08, 5.384], [1.573, 0.91, 5.388], [3.145, 3.633, 5.395], [4.718, 6.355, 7.354], [1.572, 6.354, 7.354], [-0.0, 9.08, 7.347], [3.145, 3.634, 7.357], [-0.0, 3.634, 7.357], [3.145, 9.08, 7.346], [1.573, 0.912, 7.349], [4.718, 0.913, 7.348], [3.144, 5.449, 8.023], [4.716, 8.172, 8.007], [1.572, 8.171, 8.007], [-0.001, 5.449, 8.023], [3.146, 0.002, 8.007], [4.717, 2.727, 8.02], [1.572, 2.726, 8.02], [-0.001, 0.003, 8.006], [3.144, 5.447, 9.92], [-0.0, 5.447, 9.921], [4.718, 8.174, 9.901], [1.573, 8.176, 9.901], [4.718, 2.728, 9.916], [1.573, 2.73, 9.916], [0.001, -0.006, 9.896], [3.145, -0.006, 9.898], [4.716, 6.36, 10.482], [1.571, 6.362, 10.482], [3.146, 3.632, 10.48], [-0.001, 3.632, 10.486], [-0.002, 9.08, 10.453], [3.145, 9.08, 10.46], [1.571, 0.905, 10.462], [4.718, 0.903, 10.463], [4.715, 6.364, 12.71], [1.572, 6.362, 12.71], [3.149, 3.636, 12.73], [0.004, 3.635, 12.733], [0.002, 9.074, 12.683], [3.149, 9.075, 12.7], [1.575, 0.9, 12.674], [4.72, 0.906, 12.678], [1.548, 6.481, 15.714], [-1.533, 0.739, 15.656], [4.715, 6.431, 15.718], [1.608, 0.78, 15.635], [3.111, 3.638, 16.171], [6.25, 3.6, 16.072], [3.154, 9.08, 16.368], [0.009, 8.953, 16.962], [1.398, 5.462, 18.591], [0.108, 11.787, 18.34], [4.478, 5.957, 18.72], [3.243, 12.446, 18.42], [1.829, 0.709, 21.083], [-0.201, 6.246, 21.362], [4.892, 0.504, 21.184], [2.93, 7.152, 21.406]]}, "structure_relaxed_in_r2scan": {"lattice_angstrom": [[6.291, 0.0, 0.0], [0.0, 10.896, 0.0], [1.553, -4.524, 36.616]], "species": ["In", "In", "In", "In", "In", "In", "In", "In", "In", "In", "In", "In", "Al", "Al", "Al", "Al", "N", "N", "N", "N", "N", "N", "N", "N", "Al", "Al", "Al", "Al", "Ga", "Ga", "N", "Ga", "Ga", "N", "N", "N", "N", "N", "N", "N", "Ga", "Ga", "Ga", "Ga", "Al", "Al", "Al", "Al", "Al", "Al", "Al", "Al", "N", "N", "N", "N", "N", "N", "N", "N", "Ga", "Ga", "Ga", "Ga", "Ga", "Ga", "Ga", "Ga", "N", "N", "N", "N", "N", "N", "N", "N", "Al", "Al", "Al", "Al", "Al", "Al", "Al", "Al", "N", "N", "N", "N", "N", "N", "N", "N", "Ga", "Ga", "Ga", "Ga", "Ga", "Ga", "Ga", "Ga", "N", "N", "N", "N", "N", "N", "N", "N", "Al", "Al", "Al", "Al", "Al", "Al", "Al", "Al", "N", "N", "N", "N", "N", "N", "N", "N", "Ga", "Ga", "Ga", "Ga", "Ga", "Ga", "Ga", "Ga", "N", "N", "N", "N", "N", "N", "N", "N", "Al", "Al", "Al", "Al", "Al", "Al", "Al", "Al", "N", "N", "N", "N", "N", "N", "N", "N", "In", "In", "In", "In", "In", "In", "In", "In", "In", "In", "In", "In", "In", "In", "In", "In", "In", "In", "In", "In", "In", "In", "In", "In"], "cartesian_positions_angstrom": [[1.835, 2.854, -17.813], [5.096, 2.657, -17.126], [0.463, 8.58, -15.784], [3.531, 8.015, -15.914], [4.879, 8.043, -13.246], [1.752, 8.046, -13.19], [1.699, 2.736, -13.208], [4.838, 2.701, -13.701], [3.297, 10.853, -13.183], [0.14, 10.82, -13.211], [0.088, 5.381, -13.291], [3.267, 5.377, -13.268], [3.196, 5.435, -10.513], [0.045, 5.439, -10.528], [3.184, -0.011, -10.475], [6.345, -0.017, -10.482], [3.188, 9.071, -9.896], [6.329, 9.069, -9.897], [3.187, 3.617, -9.91], [0.033, 3.616, -9.928], [4.764, 6.343, -9.916], [1.619, 6.334, -9.918], [1.614, 0.893, -9.887], [4.766, 0.904, -9.914], [1.614, 8.161, -10.477], [4.759, 8.163, -10.489], [4.752, 2.714, -10.425], [1.615, 2.699, -10.513], [4.752, 6.344, -7.945], [1.606, 6.341, -7.945], [1.603, 8.157, -7.282], [1.604, 0.896, -7.927], [4.752, 0.896, -7.924], [4.748, 8.157, -7.278], [4.748, 2.715, -7.285], [1.6, 2.716, -7.282], [6.322, 5.436, -7.286], [3.178, 5.438, -7.284], [3.179, 10.886, -7.278], [0.03, 10.884, -7.276], [3.178, 9.067, -7.928], [6.32, 9.066, -7.928], [3.174, 3.624, -7.93], [6.322, 3.624, -7.939], [6.309, 5.442, -5.382], [1.591, 8.164, -5.38], [0.018, -0.007, -5.375], [1.59, 2.719, -5.378], [3.164, 5.443, -5.381], [4.736, 8.164, -5.378], [3.164, 10.89, -5.376], [4.737, 2.719, -5.378], [4.736, 6.35, -4.816], [0.017, 9.074, -4.815], [4.735, 0.904, -4.815], [0.016, 3.628, -4.816], [1.59, 6.35, -4.816], [3.162, 9.074, -4.815], [1.59, 0.904, -4.816], [3.162, 3.628, -4.818], [4.718, 6.356, -2.846], [0.0, 9.08, -2.846], [4.718, 0.908, -2.846], [0.0, 3.632, -2.846], [1.573, 6.356, -2.846], [3.145, 9.08, -2.846], [1.573, 0.908, -2.846], [3.145, 3.632, -2.846], [6.291, 5.448, -2.178], [1.573, 8.172, -2.178], [0.0, 0.0, -2.178], [1.573, 2.724, -2.178], [3.145, 5.448, -2.178], [4.718, 8.172, -2.178], [3.145, 10.896, -2.178], [4.718, 2.724, -2.178], [6.291, 5.448, -0.286], [1.573, 8.172, -0.286], [0.0, 0.0, -0.286], [1.573, 2.724, -0.286], [3.145, 5.448, -0.286], [4.718, 8.172, -0.286], [3.145, 10.896, -0.286], [4.718, 2.724, -0.286], [4.718, 6.356, 0.286], [0.0, 9.08, 0.286], [4.718, 0.908, 0.286], [0.0, 3.632, 0.286], [1.573, 6.356, 0.286], [3.145, 9.08, 0.286], [1.573, 0.908, 0.286], [3.145, 3.632, 0.286], [4.718, 6.356, 2.252], [0.0, 9.08, 2.252], [4.718, 0.908, 2.252], [0.0, 3.632, 2.252], [1.573, 6.356, 2.252], [3.145, 9.08, 2.252], [1.573, 0.908, 2.252], [3.145, 3.632, 2.252], [6.291, 5.448, 2.919], [1.573, 8.172, 2.919], [0.0, 0.0, 2.919], [1.573, 2.724, 2.919], [3.145, 5.448, 2.919], [4.718, 8.172, 2.919], [3.145, 10.896, 2.919], [4.718, 2.724, 2.919], [6.292, 5.447, 4.821], [1.574, 8.172, 4.821], [0.002, -0.002, 4.822], [1.574, 2.722, 4.821], [3.147, 5.447, 4.82], [4.72, 8.172, 4.822], [3.147, 10.894, 4.821], [4.72, 2.722, 4.821], [4.719, 6.356, 5.384], [0.002, 9.079, 5.388], [4.719, 0.906, 5.384], [0.002, 3.632, 5.383], [1.574, 6.356, 5.383], [3.147, 9.079, 5.386], [1.575, 0.906, 5.384], [3.147, 3.632, 5.381], [4.72, 6.354, 7.355], [1.577, 6.354, 7.355], [0.004, 9.074, 7.363], [3.149, 3.628, 7.351], [0.004, 3.627, 7.354], [3.149, 9.075, 7.359], [1.578, 0.899, 7.356], [4.721, 0.899, 7.356], [3.148, 5.444, 8.004], [4.721, 8.168, 8.012], [1.579, 8.167, 8.012], [0.003, 5.446, 8.0], [3.149, -0.007, 8.014], [4.721, 2.717, 7.997], [1.578, 2.716, 7.997], [0.004, -0.005, 8.008], [3.15, 5.443, 9.908], [0.005, 5.446, 9.903], [4.724, 8.168, 9.92], [1.582, 8.167, 9.922], [4.724, 2.711, 9.898], [1.581, 2.712, 9.898], [0.007, -0.011, 9.916], [3.154, -0.013, 9.924], [4.722, 6.349, 10.46], [1.576, 6.349, 10.466], [3.154, 3.622, 10.444], [0.008, 3.625, 10.426], [0.009, 9.072, 10.464], [3.154, 9.071, 10.487], [1.58, 0.9, 10.464], [4.726, 0.9, 10.465], [4.715, 6.313, 12.695], [1.577, 6.31, 12.707], [3.145, 3.624, 12.666], [-0.002, 3.637, 12.633], [0.008, 9.067, 12.705], [3.154, 9.071, 12.747], [1.568, 0.939, 12.698], [4.724, 0.938, 12.71], [1.46, 6.441, 15.73], [-1.512, 0.793, 15.782], [4.653, 6.427, 15.741], [1.604, 0.808, 15.748], [3.159, 3.672, 15.688], [6.292, 3.572, 15.614], [3.05, 9.037, 15.951], [-0.118, 9.01, 16.612], [0.752, 5.029, 18.302], [0.08, 12.805, 18.318], [3.917, 5.64, 18.617], [3.235, 13.122, 18.316], [1.832, 0.558, 20.43], [-0.014, 6.531, 20.855], [4.889, 0.303, 20.492], [3.198, 7.354, 21.037]]}}, {"contact_face": "(112)", "contact_strains_percent": [1.7, -5.2], "area_angstrom2": 60.0, "formula": "Al35Ga28In31N63", "electron_barrier_eV": 2.55, "hole_barrier_eV": 1.63, "interface_energy_J_per_m2": 1.61, "rough_electron_barrier_at_the_opposite_face_eV": 0.89, "k_mesh": [6, 2, 1], "largest_force_eV_per_angstrom": 0.045, "relaxation_settled": true, "thickest_mixed_layer_angstrom": 0.0, "contact_atoms": 31, "contact_atoms_over_3.6_angstrom_from_the_semiconductors": 19, "structure_from_the_learned_potential": {"lattice_angstrom": [[4.718, 2.724, 0.0], [-7.864, 8.172, 0.0], [-4.196, 2.074, 36.91]], "species": ["In", "In", "In", "In", "In", "In", "In", "In", "Al", "N", "Al", "N", "N", "N", "N", "N", "N", "Al", "Al", "Al", "Al", "Al", "Ga", "Ga", "N", "Ga", "Ga", "N", "Ga", "N", "N", "N", "N", "N", "Ga", "Ga", "Al", "Al", "Al", "Al", "Al", "Al", "Al", "N", "N", "N", "N", "N", "N", "N", "Ga", "Ga", "Ga", "Ga", "Ga", "Ga", "Ga", "N", "N", "N", "N", "N", "N", "N", "Al", "Al", "Al", "Al", "Al", "Al", "Al", "N", "N", "N", "N", "N", "N", "N", "Ga", "Ga", "Ga", "Ga", "Ga", "Ga", "Ga", "N", "N", "N", "N", "N", "N", "N", "Al", "Al", "Al", "Al", "Al", "Al", "Al", "N", "N", "N", "N", "N", "N", "N", "Ga", "Ga", "Ga", "Ga", "Ga", "Ga", "Ga", "N", "N", "N", "N", "N", "N", "N", "Al", "Al", "Al", "Al", "Al", "Al", "Al", "N", "N", "N", "N", "N", "N", "N", "In", "In", "In", "In", "In", "In", "In", "In", "In", "In", "In", "In", "In", "In", "In", "In", "In", "In", "In", "In", "In", "In", "In"], "cartesian_positions_angstrom": [[2.112, 4.639, -13.133], [0.25, 1.564, -14.482], [-1.434, 7.123, -14.529], [-4.27, 8.141, -15.142], [2.991, 1.735, -12.899], [-3.732, 5.509, -13.231], [-0.831, 4.371, -13.191], [-1.762, 9.868, -12.989], [1.618, 2.715, -10.428], [0.022, 3.611, -9.944], [-3.161, 5.461, -10.478], [-3.165, 9.05, -9.859], [-1.561, 6.375, -10.018], [1.535, 0.905, -9.876], [3.17, 3.631, -9.886], [-3.148, 3.635, -9.96], [-4.719, 6.373, -9.896], [-4.76, 8.19, -10.445], [0.012, 5.417, -10.523], [-3.149, 10.848, -10.407], [-1.569, 2.717, -10.472], [-1.575, 8.22, -10.428], [1.564, 0.905, -7.88], [3.152, 3.633, -7.889], [0.001, 5.448, -7.316], [-3.145, 3.63, -7.938], [-1.566, 6.356, -7.948], [-1.574, 2.732, -7.298], [-4.718, 6.361, -7.9], [-3.149, 10.889, -7.266], [-4.727, 8.168, -7.265], [-1.566, 8.158, -7.291], [1.573, 2.727, -7.283], [-3.135, 5.447, -7.314], [-3.151, 9.069, -7.871], [0.005, 3.626, -7.923], [-4.718, 8.169, -5.355], [-3.14, 5.445, -5.382], [-1.566, 8.164, -5.369], [-1.573, 2.726, -5.375], [0.0, 5.448, -5.382], [0.002, -0.003, -5.354], [1.571, 2.727, -5.365], [-6.291, 9.082, -4.82], [-4.714, 6.349, -4.828], [-3.139, 9.074, -4.822], [-3.147, 3.63, -4.834], [-1.572, 6.35, -4.83], [3.145, 3.633, -4.826], [-0.002, 3.635, -4.83], [-6.291, 9.08, -2.846], [-4.718, 6.356, -2.846], [-3.145, 9.08, -2.846], [-3.145, 3.632, -2.846], [-1.573, 6.356, -2.846], [3.145, 3.632, -2.846], [0.0, 3.632, -2.846], [-4.718, 8.172, -2.178], [-3.145, 5.448, -2.178], [-1.573, 8.172, -2.178], [-1.573, 2.724, -2.178], [0.0, 5.448, -2.178], [0.0, 0.0, -2.178], [1.573, 2.724, -2.178], [-4.718, 8.172, -0.286], [-3.145, 5.448, -0.286], [-1.573, 8.172, -0.286], [-1.573, 2.724, -0.286], [0.0, 5.448, -0.286], [0.0, 0.0, -0.286], [1.573, 2.724, -0.286], [-6.291, 9.08, 0.286], [-4.718, 6.356, 0.286], [-3.145, 9.08, 0.286], [-3.145, 3.632, 0.286], [-1.573, 6.356, 0.286], [3.145, 3.632, 0.286], [0.0, 3.632, 0.286], [-6.291, 9.08, 2.252], [-4.718, 6.356, 2.252], [-3.145, 9.08, 2.252], [-3.145, 3.632, 2.252], [-1.573, 6.356, 2.252], [3.145, 3.632, 2.252], [0.0, 3.632, 2.252], [-4.718, 8.172, 2.919], [-3.145, 5.448, 2.919], [-1.573, 8.172, 2.919], [-1.573, 2.724, 2.919], [0.0, 5.448, 2.919], [0.0, 0.0, 2.919], [1.573, 2.724, 2.919], [-4.717, 8.173, 4.813], [-3.145, 5.449, 4.812], [-1.572, 8.173, 4.812], [-1.572, 2.723, 4.812], [0.0, 5.448, 4.812], [0.001, 0.0, 4.813], [1.574, 2.724, 4.813], [-6.291, 9.079, 5.389], [-4.719, 6.357, 5.388], [-3.146, 9.08, 5.389], [-3.145, 3.631, 5.384], [-1.573, 6.357, 5.385], [3.146, 3.631, 5.389], [0.0, 3.631, 5.387], [1.572, 0.908, 7.351], [-3.146, 9.082, 7.351], [-3.145, 3.632, 7.344], [-1.573, 6.358, 7.346], [3.146, 3.632, 7.351], [0.0, 3.632, 7.348], [-4.72, 6.359, 7.349], [1.573, 2.724, 8.016], [0.0, 0.001, 8.021], [-4.719, 8.175, 8.018], [-1.575, 8.173, 8.013], [-3.147, 5.448, 8.007], [-1.574, 2.725, 8.014], [-0.001, 5.449, 8.008], [4.72, 2.726, 9.915], [1.574, 2.725, 9.908], [-4.717, 8.175, 9.912], [-1.572, 8.174, 9.906], [-3.149, 5.451, 9.895], [-1.57, 2.723, 9.906], [-0.003, 5.449, 9.896], [-4.718, 6.353, 10.464], [3.144, 3.636, 10.475], [-0.002, 3.634, 10.463], [1.573, 0.912, 10.487], [-3.144, 9.08, 10.484], [-1.573, 6.356, 10.459], [-3.148, 3.634, 10.465], [-6.293, 9.069, 12.729], [-3.129, 9.09, 12.725], [-4.74, 6.423, 12.696], [3.172, 3.562, 12.708], [0.087, 3.694, 12.684], [-3.146, 3.643, 12.684], [-1.67, 6.309, 12.68], [1.534, 1.394, 15.739], [-3.148, 8.692, 15.74], [-1.473, 2.736, 15.228], [-0.147, 7.151, 15.252], [0.822, 4.342, 16.766], [3.814, 3.057, 17.426], [-2.318, 5.459, 16.703], [-5.286, 6.91, 17.195], [0.437, 6.667, 18.895], [-1.217, 3.143, 18.82], [-2.551, 7.706, 18.843], [1.827, 1.208, 19.06], [-4.915, 6.556, 20.599], [-1.863, 5.466, 20.933], [4.565, 1.94, 20.506], [1.452, 3.972, 20.425]]}, "structure_relaxed_in_r2scan": {"lattice_angstrom": [[4.718, 2.724, 0.0], [-7.864, 8.172, 0.0], [-4.565, 2.005, 36.845]], "species": ["In", "In", "In", "In", "In", "In", "In", "In", "Al", "N", "Al", "N", "N", "N", "N", "N", "N", "Al", "Al", "Al", "Al", "Al", "Ga", "Ga", "N", "Ga", "Ga", "N", "Ga", "N", "N", "N", "N", "N", "Ga", "Ga", "Al", "Al", "Al", "Al", "Al", "Al", "Al", "N", "N", "N", "N", "N", "N", "N", "Ga", "Ga", "Ga", "Ga", "Ga", "Ga", "Ga", "N", "N", "N", "N", "N", "N", "N", "Al", "Al", "Al", "Al", "Al", "Al", "Al", "N", "N", "N", "N", "N", "N", "N", "Ga", "Ga", "Ga", "Ga", "Ga", "Ga", "Ga", "N", "N", "N", "N", "N", "N", "N", "Al", "Al", "Al", "Al", "Al", "Al", "Al", "N", "N", "N", "N", "N", "N", "N", "Ga", "Ga", "Ga", "Ga", "Ga", "Ga", "Ga", "N", "N", "N", "N", "N", "N", "N", "Al", "Al", "Al", "Al", "Al", "Al", "Al", "N", "N", "N", "N", "N", "N", "N", "In", "In", "In", "In", "In", "In", "In", "In", "In", "In", "In", "In", "In", "In", "In", "In", "In", "In", "In", "In", "In", "In", "In"], "cartesian_positions_angstrom": [[2.881, 5.213, -13.255], [0.594, 1.714, -14.699], [-1.313, 7.498, -14.552], [-4.244, 8.168, -14.986], [2.963, 1.971, -12.878], [-3.271, 5.415, -13.302], [-0.052, 5.061, -13.33], [-1.744, 9.92, -12.898], [1.622, 2.697, -10.461], [0.033, 3.624, -9.953], [-3.153, 5.468, -10.523], [-3.188, 9.045, -9.863], [-1.559, 6.385, -9.986], [1.521, 0.899, -9.844], [3.161, 3.63, -9.863], [-3.127, 3.645, -9.946], [-4.716, 6.371, -9.902], [-4.785, 8.192, -10.47], [0.021, 5.446, -10.555], [-3.163, 10.852, -10.448], [-1.553, 2.704, -10.506], [-1.585, 8.233, -10.486], [1.552, 0.902, -7.888], [3.146, 3.632, -7.904], [0.0, 5.45, -7.311], [-3.142, 3.634, -7.965], [-1.569, 6.359, -7.977], [-1.571, 2.734, -7.288], [-4.718, 6.356, -7.928], [-3.159, 10.88, -7.25], [-4.734, 8.161, -7.256], [-1.572, 8.162, -7.285], [1.564, 2.727, -7.268], [-3.135, 5.449, -7.3], [-3.163, 9.064, -7.899], [0.005, 3.63, -7.959], [-4.724, 8.165, -5.363], [-3.143, 5.445, -5.39], [-1.573, 8.163, -5.38], [-1.576, 2.729, -5.383], [-0.003, 5.448, -5.396], [-0.007, -0.006, -5.36], [1.565, 2.727, -5.37], [-6.295, 9.08, -4.809], [-4.718, 6.348, -4.816], [-3.146, 9.072, -4.81], [-3.15, 3.631, -4.822], [-1.573, 6.351, -4.82], [3.141, 3.636, -4.812], [-0.005, 3.636, -4.816], [-6.291, 9.08, -2.846], [-4.718, 6.356, -2.846], [-3.145, 9.08, -2.846], [-3.145, 3.632, -2.846], [-1.573, 6.356, -2.846], [3.145, 3.632, -2.846], [0.0, 3.632, -2.846], [-4.718, 8.172, -2.178], [-3.145, 5.448, -2.178], [-1.573, 8.172, -2.178], [-1.573, 2.724, -2.178], [0.0, 5.448, -2.178], [0.0, 0.0, -2.178], [1.573, 2.724, -2.178], [-4.718, 8.172, -0.286], [-3.145, 5.448, -0.286], [-1.573, 8.172, -0.286], [-1.573, 2.724, -0.286], [0.0, 5.448, -0.286], [0.0, 0.0, -0.286], [1.573, 2.724, -0.286], [-6.291, 9.08, 0.286], [-4.718, 6.356, 0.286], [-3.145, 9.08, 0.286], [-3.145, 3.632, 0.286], [-1.573, 6.356, 0.286], [3.145, 3.632, 0.286], [0.0, 3.632, 0.286], [-6.291, 9.08, 2.252], [-4.718, 6.356, 2.252], [-3.145, 9.08, 2.252], [-3.145, 3.632, 2.252], [-1.573, 6.356, 2.252], [3.145, 3.632, 2.252], [0.0, 3.632, 2.252], [-4.718, 8.172, 2.919], [-3.145, 5.448, 2.919], [-1.573, 8.172, 2.919], [-1.573, 2.724, 2.919], [0.0, 5.448, 2.919], [0.0, 0.0, 2.919], [1.573, 2.724, 2.919], [-4.718, 8.173, 4.819], [-3.145, 5.449, 4.819], [-1.572, 8.174, 4.819], [-1.572, 2.724, 4.818], [0.001, 5.448, 4.818], [0.001, 0.001, 4.819], [1.574, 2.724, 4.819], [-6.29, 9.08, 5.383], [-4.718, 6.358, 5.382], [-3.145, 9.081, 5.382], [-3.144, 3.632, 5.38], [-1.572, 6.358, 5.38], [3.147, 3.632, 5.382], [0.001, 3.632, 5.381], [1.574, 0.908, 7.354], [-3.144, 9.082, 7.352], [-3.142, 3.633, 7.349], [-1.571, 6.36, 7.35], [3.148, 3.632, 7.353], [0.002, 3.632, 7.351], [-4.718, 6.36, 7.352], [1.574, 2.725, 8.002], [0.002, 0.001, 8.006], [-4.715, 8.175, 8.006], [-1.572, 8.176, 8.002], [-3.144, 5.449, 7.995], [-1.571, 2.725, 8.002], [0.002, 5.45, 7.998], [4.723, 2.725, 9.911], [1.574, 2.724, 9.905], [-4.713, 8.176, 9.911], [-1.57, 8.178, 9.908], [-3.146, 5.457, 9.895], [-1.565, 2.722, 9.905], [-0.002, 5.45, 9.898], [-4.714, 6.357, 10.452], [3.146, 3.634, 10.458], [0.002, 3.635, 10.454], [1.575, 0.91, 10.463], [-3.141, 9.083, 10.473], [-1.57, 6.361, 10.447], [-3.142, 3.636, 10.444], [-6.307, 9.065, 12.709], [-3.13, 9.082, 12.731], [-4.741, 6.429, 12.695], [3.159, 3.526, 12.692], [0.088, 3.73, 12.689], [-3.116, 3.64, 12.655], [-1.667, 6.324, 12.678], [1.456, 1.178, 15.776], [-3.086, 9.027, 15.785], [-1.455, 2.626, 15.156], [-0.054, 7.127, 15.161], [0.853, 4.186, 16.666], [3.71, 3.064, 17.632], [-2.134, 5.396, 16.601], [-5.021, 6.853, 17.07], [0.451, 6.72, 18.752], [-1.296, 3.118, 18.789], [-2.438, 7.726, 18.684], [1.749, 1.135, 19.051], [-4.856, 6.664, 20.506], [-1.889, 5.534, 20.91], [4.558, 1.825, 20.487], [1.238, 3.921, 20.381]]}}], "notes_on_the_results": {"notes": ["in 1 of its 4 cells the two crystals have mixed, so the interface isn't abrupt: the barrier there is that of the mixed layer found, and not of the contact's own crystal and face, and the interface energy includes the heat of that reaction, as far as this thin cell and short search let it go", "the search could add or remove atoms at the chemical potentials given, as if from a reservoir, and the interface energy includes what that gained; had the two crystals been their only source, with pure elements left over or the alloy's proportions shifted, the same cells would give 1.50 J/m², or less if those elements reacted in turn", "in cells 2 and 3 the thin contact has sheared, changed its structure or lost its order, as most atoms in its middle have left its crystal's sites, and the interface energy includes what that gained", "the learned potential has this contact's own cell up to 4% from r²SCAN's, so its choice of cells, and the strain energy that the interface energy rests on, are less sure"]}, "run_times": ["structure search with the learned potential PET-MAD, 5 runs (157 to 180 atoms): 560 to 855 s each on 16 vCPUs (AMD EPYC, Intel Xeon).", "r²SCAN relaxation in our DFT code, 4 runs (157 to 180 atoms): 218 to 604 s each on 16 vCPUs (AMD EPYC).", "r²SCAN single point in our DFT code (174 atoms): 859 s on 16 vCPUs (AMD EPYC).", "r²SCAN single point in our DFT code, 3 runs (157 to 180 atoms): 150 to 228 s each on 16 vCPUs (AMD EPYC, Intel Xeon)."]}